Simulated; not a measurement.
{"formula": "Sc2V2O7", "space_group": "P-1", "property": "infrared spectrum", "method": {"name": "r²SCAN+U (U = 1 eV on V), from the harmonic vibrations at Γ and the Born charges, with those charges from Berry phases, and with the electronic permittivity in HSE06", "program": "dft", "known_error": "In our tests of r²SCAN on 200 measured infrared and Raman lines of 41 crystals, half of the frequencies were within 1.6% and nine in ten within 7%, soft ones worst, but no intensity was compared with a measurement; none of those tests was on a magnet."}, "notes": ["In our tests HSE06's electronic permittivity was 5% below the measured one in MnO, and 7 to 25% below PBEsol+U's in four oxides.", "By symmetry, the optical modes are 33Ag, seen in Raman spectra alone; and 30Au, seen in infrared spectra alone.", "The lines are at their harmonic, transverse frequencies. Stability away from Γ wasn't calculated. Intensities are areas, averaged over directions and for a mole of the formula as it's written. A relative one has the largest as 100, and is null where symmetry forbids the line. Only the main shares of the kinetic energy are given. A line with no motion named may still stretch bonds.", "The remaining notes are on the crystal's structure and ground state.", "The crystal's structure is within 0.1 Å of space group C2/m.", "r²SCAN+U can choose the wrong magnetic order, or give one to a crystal that really has none.", "A U can give moments to a compound with one d electron that really has none, as it does the metal SrVO₃, and VO₂, whose ions really pair.", "With a U, an order of the d orbitals can distort a crystal far more than it really does."], "caution": "Some of these results are doubtful; see the notes after them.", "structure": {"cell": {"a": 5.447, "b": 7.076, "c": 7.827, "alpha": 86.2, "beta": 80.23, "gamma": 70.53}, "sites": [["Sc", "2i", 0.1848, 0.3424, 0.3426], ["Sc", "2i", 0.1885, 0.8442, 0.844], ["V", "2i", 0.2446, 0.8229, 0.4329], ["V", "2i", 0.2501, 0.3244, 0.9248], ["O", "2i", 0.0671, 0.0802, 0.3502], ["O", "2i", 0.0769, 0.5773, 0.8485], ["O", "2i", 0.0999, 0.6301, 0.4247], ["O", "2i", 0.1058, 0.1284, 0.9308], ["O", "2i", 0.44, 0.2981, 0.0982], ["O", "2i", 0.446, 0.8003, 0.5975], ["O", "2i", 0.4974, 0.7522, 0.2502]], "relaxed_in": "r²SCAN+U (U = 1 eV on V)", "starting_structure": "a calculated one from the Materials Project"}, "values": {"infrared_active_lines": 30, "strongest_line_cm-1": 404, "its_intensity_km_per_mol": 2864, "total_intensity_km_per_mol": 19272, "highest_polar_longitudinal_frequency_cm-1": 893, "lines": [{"frequency_cm-1": 104, "symmetry": "Ag", "relative_intensity": null, "raman_active": true, "kinetic_energy": "O 66%, V 23%"}, {"frequency_cm-1": 114, "symmetry": "Ag", "relative_intensity": null, "raman_active": true, "kinetic_energy": "O 77%, V 22%"}, {"frequency_cm-1": 124, "symmetry": "Ag", "relative_intensity": null, "raman_active": true, "kinetic_energy": "O 51%, Sc 34%"}, {"frequency_cm-1": 129, "symmetry": "Ag", "relative_intensity": null, "raman_active": true, "kinetic_energy": "V 55%, O 30%, Sc 15%"}, {"frequency_cm-1": 130, "symmetry": "Au", "relative_intensity": 0, "raman_active": false, "kinetic_energy": "O 34%, Sc 33%, V 33%"}, {"frequency_cm-1": 164, "symmetry": "Au", "relative_intensity": 0, "raman_active": false, "kinetic_energy": "O 70%, V 15%"}, {"frequency_cm-1": 187, "symmetry": "Au", "relative_intensity": 13, "raman_active": false, "kinetic_energy": "V 45%, Sc 33%, O 22%"}, {"frequency_cm-1": 190, "symmetry": "Ag", "relative_intensity": null, "raman_active": true, "kinetic_energy": "Sc 43%, V 35%, O 21%"}, {"frequency_cm-1": 196, "symmetry": "Ag", "relative_intensity": null, "raman_active": true, "kinetic_energy": "Sc 52%, O 32%, V 16%"}, {"frequency_cm-1": 198, "symmetry": "Au", "relative_intensity": 0, "raman_active": false, "kinetic_energy": "O 76%"}, {"frequency_cm-1": 199, "symmetry": "Ag", "relative_intensity": null, "raman_active": true, "kinetic_energy": "Sc 62%, O 25%"}, {"frequency_cm-1": 201, "symmetry": "Au", "relative_intensity": 2, "raman_active": false, "kinetic_energy": "O 70%, Sc 19%"}, {"frequency_cm-1": 208, "symmetry": "Au", "relative_intensity": 0, "raman_active": false, "kinetic_energy": "O 70%, Sc 21%"}, {"frequency_cm-1": 217, "symmetry": "Ag", "relative_intensity": null, "raman_active": true, "kinetic_energy": "O 43%, Sc 32%, V 25%"}, {"frequency_cm-1": 219, "symmetry": "Au", "relative_intensity": 14, "raman_active": false, "kinetic_energy": "O 78%, Sc 21%"}, {"frequency_cm-1": 224, "symmetry": "Au", "relative_intensity": 1, "raman_active": false, "kinetic_energy": "O 47%, Sc 41%"}, {"frequency_cm-1": 234, "symmetry": "Ag", "relative_intensity": null, "raman_active": true, "kinetic_energy": "O 75%, Sc 22%"}, {"frequency_cm-1": 253, "symmetry": "Ag", "relative_intensity": null, "raman_active": true, "kinetic_energy": "Sc 49%, O 32%, V 20%"}, {"frequency_cm-1": 255, "symmetry": "Ag", "relative_intensity": null, "raman_active": true, "kinetic_energy": "O 78%"}, {"frequency_cm-1": 263, "symmetry": "Au", "relative_intensity": 21, "raman_active": false, "kinetic_energy": "O 78%"}, {"frequency_cm-1": 287, "symmetry": "Ag", "relative_intensity": null, "raman_active": true, "kinetic_energy": "Sc 66%, O 30%"}, {"frequency_cm-1": 291, "symmetry": "Au", "relative_intensity": 0, "raman_active": false, "kinetic_energy": "O 54%, V 34%"}, {"frequency_cm-1": 307, "symmetry": "Ag", "relative_intensity": null, "raman_active": true, "kinetic_energy": "O 55%, Sc 41%"}, {"frequency_cm-1": 309, "symmetry": "Au", "relative_intensity": 30, "raman_active": false, "kinetic_energy": "O 70%, Sc 19%"}, {"frequency_cm-1": 318, "symmetry": "Au", "relative_intensity": 0, "raman_active": false, "kinetic_energy": "Sc 57%, O 30%"}, {"frequency_cm-1": 327, "symmetry": "Au", "relative_intensity": 59, "raman_active": false, "kinetic_energy": "O 65%, Sc 32%"}, {"frequency_cm-1": 333, "symmetry": "Au", "relative_intensity": 70, "raman_active": false, "kinetic_energy": "O 61%, Sc 37%"}, {"frequency_cm-1": 339, "symmetry": "Ag", "relative_intensity": null, "raman_active": true, "kinetic_energy": "V 60%, O 33%"}, {"frequency_cm-1": 341, "symmetry": "Au", "relative_intensity": 2, "raman_active": false, "kinetic_energy": "O 47%, Sc 31%, V 23%"}, {"frequency_cm-1": 344, "symmetry": "Ag", "relative_intensity": null, "raman_active": true, "kinetic_energy": "O 94%"}, {"frequency_cm-1": 347, "symmetry": "Ag", "relative_intensity": null, "raman_active": true, "kinetic_energy": "O 52%, V 26%, Sc 22%"}, {"frequency_cm-1": 356, "symmetry": "Ag", "relative_intensity": null, "raman_active": true, "kinetic_energy": "O 89%"}, {"frequency_cm-1": 366, "symmetry": "Ag", "relative_intensity": null, "raman_active": true, "kinetic_energy": "O 69%, Sc 21%"}, {"frequency_cm-1": 366, "symmetry": "Au", "relative_intensity": 24, "raman_active": false, "kinetic_energy": "V 43%, O 39%, Sc 18%"}, {"frequency_cm-1": 384, "symmetry": "Au", "relative_intensity": 13, "raman_active": false, "kinetic_energy": "O 56%, Sc 23%, V 20%"}, {"frequency_cm-1": 392, "symmetry": "Ag", "relative_intensity": null, "raman_active": true, "kinetic_energy": "O 72%, V 21%"}, {"frequency_cm-1": 396, "symmetry": "Au", "relative_intensity": 46, "raman_active": false, "kinetic_energy": "O 58%, Sc 26%, V 16%"}, {"frequency_cm-1": 404, "symmetry": "Au", "relative_intensity": 100, "raman_active": false, "kinetic_energy": "O 78%"}, {"frequency_cm-1": 410, "symmetry": "Au", "relative_intensity": 16, "raman_active": false, "kinetic_energy": "O 74%, V 15%"}, {"frequency_cm-1": 412, "symmetry": "Ag", "relative_intensity": null, "raman_active": true, "kinetic_energy": "Sc 42%, O 34%, V 24%"}, {"frequency_cm-1": 414, "symmetry": "Ag", "relative_intensity": null, "raman_active": true, "kinetic_energy": "V 42%, O 39%, Sc 20%"}, {"frequency_cm-1": 433, "symmetry": "Ag", "relative_intensity": null, "raman_active": true, "kinetic_energy": "O 94%"}, {"frequency_cm-1": 437, "symmetry": "Ag", "relative_intensity": null, "raman_active": true, "kinetic_energy": "O 92%"}, {"frequency_cm-1": 453, "symmetry": "Au", "relative_intensity": 44, "raman_active": false, "kinetic_energy": "O 95%"}, {"frequency_cm-1": 454, "symmetry": "Ag", "relative_intensity": null, "raman_active": true, "kinetic_energy": "O 71%, V 19%"}, {"frequency_cm-1": 458, "symmetry": "Ag", "relative_intensity": null, "raman_active": true, "kinetic_energy": "O 79%"}, {"frequency_cm-1": 477, "symmetry": "Au", "relative_intensity": 0, "raman_active": false, "kinetic_energy": "O 84%"}, {"frequency_cm-1": 484, "symmetry": "Au", "relative_intensity": 2, "raman_active": false, "kinetic_energy": "O 56%, V 40%"}, {"frequency_cm-1": 502, "symmetry": "Ag", "relative_intensity": null, "raman_active": true, "kinetic_energy": "O 69%, V 31%"}, {"frequency_cm-1": 514, "symmetry": "Au", "relative_intensity": 59, "raman_active": false, "kinetic_energy": "O 89%", "motion": "stretches V–O"}, {"frequency_cm-1": 518, "symmetry": "Ag", "relative_intensity": null, "raman_active": true, "kinetic_energy": "O 89%"}, {"frequency_cm-1": 583, "symmetry": "Au", "relative_intensity": 78, "raman_active": false, "kinetic_energy": "O 63%, V 36%", "motion": "stretches V–O"}, {"frequency_cm-1": 609, "symmetry": "Ag", "relative_intensity": null, "raman_active": true, "kinetic_energy": "O 81%, V 18%", "motion": "stretches V–O"}, {"frequency_cm-1": 630, "symmetry": "Au", "relative_intensity": 51, "raman_active": false, "kinetic_energy": "O 92%", "motion": "stretches V–O"}, {"frequency_cm-1": 639, "symmetry": "Au", "relative_intensity": 10, "raman_active": false, "kinetic_energy": "O 70%, V 29%", "motion": "stretches V–O"}, {"frequency_cm-1": 662, "symmetry": "Ag", "relative_intensity": null, "raman_active": true, "kinetic_energy": "O 84%", "motion": "stretches V–O"}, {"frequency_cm-1": 675, "symmetry": "Ag", "relative_intensity": null, "raman_active": true, "kinetic_energy": "O 84%", "motion": "stretches V–O"}, {"frequency_cm-1": 721, "symmetry": "Au", "relative_intensity": 13, "raman_active": false, "kinetic_energy": "O 89%", "motion": "stretches V–O"}, {"frequency_cm-1": 722, "symmetry": "Ag", "relative_intensity": null, "raman_active": true, "kinetic_energy": "O 78%, V 21%", "motion": "stretches V–O"}, {"frequency_cm-1": 764, "symmetry": "Ag", "relative_intensity": null, "raman_active": true, "kinetic_energy": "O 89%", "motion": "stretches V–O"}, {"frequency_cm-1": 766, "symmetry": "Au", "relative_intensity": 1, "raman_active": false, "kinetic_energy": "O 93%", "motion": "stretches V–O"}, {"frequency_cm-1": 807, "symmetry": "Au", "relative_intensity": 0, "raman_active": false, "kinetic_energy": "O 82%, V 17%", "motion": "stretches V–O"}, {"frequency_cm-1": 809, "symmetry": "Ag", "relative_intensity": null, "raman_active": true, "kinetic_energy": "O 95%", "motion": "stretches V–O"}]}, "ground_state": {"method": "r²SCAN+U", "program": "dft", "energy_above_hull_meV_per_atom": 17, "magnetic_order": "ferromagnetic", "kind_of_order_is_decided_in_this_method": false}, "notes_on_the_results": {"notes": ["For one entry of the Born tensor of the site O7, r²SCAN+U gives 1.80 e and HSE06 gives −2.73 e. So large a difference is rare in our runs, and either calculation's Born charges may be far off, as may any figure that rests on them.", "The Born charges, as means over directions and each element's atoms, are 4.42 for Sc, 3.95 for V and −2.39 for O.", "The remaining notes are on the crystal's structure and ground state.", "The crystal's relaxation began in space group C2/m with 11 atoms in the primitive cell, and didn't keep that symmetry.", "Learned potentials relaxed some other structures of this formula and put them higher, and DFT didn't calculate them, so one may still be lower."]}, "run_times": {"this_property": ["r²SCAN+U finite-difference Γ-point phonons with their ground state (22 atoms, 90 k-points, spin-polarised): 48 min on 16 vCPUs (AMD EPYC).", "r²SCAN+U single point with Berry-phase polarisation, 67 runs (22 atoms, 210 k-points, spin-polarised): 3.0 to 6.6 min each on 16 vCPUs, summing to 5.3 h.", "HSE06 single point (22 atoms, 36 k-points, spin-polarised): 7.1 min on 16 vCPUs (AMD EPYC).", "HSE06 DFPT permittivity and Born charges with their ground state (22 atoms, 36 k-points, spin-polarised): 75 min on 32 vCPUs (AMD EPYC).", "Together these used 139 vCPU-hours."]}}